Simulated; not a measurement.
{"defect": "a vacancy of O", "passivant": "2 F", "place": "0.8 Å into the amorphous Al₂O₃ from interface 1, the Ga face, (0001), of GaN under Al₂O₃", "stack": "Al₂O₃ on GaN(0001)", "series": ["the passivants of one O vacancy (at O157, a vacancy of O) in a stack of Al₂O₃ on GaN(0001), by the passivant"], "model": "The clean cell has 285 atoms and is 11.5 × 11.5 Å in the plane. It repeats 13 Å of GaN and 11 Å of amorphous Al₂O₃, with no vacuum. The cell is a periodic stack of 13 Å of GaN(0001), at its own r²SCAN lattice in the plane, and 11 Å of amorphous Al₂O₃, of about 3.2 g/cm³. The channel's two faces have 14 Ga–O, 12 N–Al, 3 N–H and 1 Ga–H bonds. The film has just enough oxygen to close every shell. The learned potentials NEP89 and PET-MAD melted the film and cooled it over about 110 ps, with restraints that kept the faces' chosen bonds, the layers and a small dipole, and hindered its crystallising. It was chosen from several such quenches for a clean gap and a weak field in the channel, in r²SCAN. r²SCAN made and undid 24 defects in it, to let it settle, and relaxed its atoms and its period. A real interface has many local structures, and this is only one model. The disorder of so small a cell leaves a built-in field of about 0.9 V/nm in the film, in HSE06, which shifts its levels with depth. The Al₂O₃ has partly ordered, following the crystal, with its O in five planes, so it is no true glass, though its band edges are taken as the glass's.", "method": "Plane-wave PAW DFT in our DFT code, with waves that fade out about a cutoff of 510 eV and end at 561, the one k-point (¼, ¼, ¼) and 0.01 eV of Gaussian smearing. The meta-GGA r²SCAN and the screened hybrid HSE06 each relaxed all the atoms, at a fixed lattice. The learned potential PET-MAD, which knows no charge, relaxed 50 starts of the bare defect and 58 with the passivant, and proposed their forms. Rough neutral single points, and then the relaxed states' orbitals, suggested which charges could be stable with the Fermi level between about -0.5 and 4.8 eV on HSE06's scale below. No charge past ±4 was tried, nor past ±2 in a cell that differs from the clean one only by an O atom or an added H. r²SCAN relaxed the likeliest forms, and any that were built by rule, with the charge +2, +1 or 0 when bare and 0 with the passivant. In each charge that the bare defect or the passivated one held, it also relaxed any new form among the lowest two that another learned potential found from those forms and 32 or more distortions. For the bare and the passivated defect that search had two rounds, whose starts and forms are counted together, repeats included. The second had more and other distortions, and handed up to twice as many forms to r²SCAN. HSE06 relaxed the lowest of them, and further starts. Each charge's lowest state was then solved again with a free spin and a search for lower electronic states. A charge counts only if it stays at the defect, and its periodic images are removed by this study's own solution of Komsa and Pasquarello's model for layered dielectrics. The single points are only of the charges that HSE06 holds. So small a cell can't show a shallow level. A layer's band edges are calculated apart, in the same functional on a k-mesh, and lined up by the potential at its inner atoms. They are the bulk material's, and lack a thin layer's confinement, though a monolayer's are those of the lone sheet. A crystal's have r²SCAN's shift from spin–orbit coupling, which nothing else has, and a glass's lie in the tails of its bands. No energy has vibrations or temperature.", "known_errors": "Against 10 measured activation energies of H₂'s reaction with dangling bonds and of the H's loss, with zero-point terms, HSE06 was 0.35 eV off on average (16% of their size). That missed our marks, but beat predicting no change between like cases. The others' mean misses were: HISS 0.36 eV (17%), r²SCAN 0.39 eV (18%). At the Si and Ge of a channel, its barriers counted from H₂ in the gas were on average 0.33 eV too low (21%), and its energies to free an H atom 0.48 eV too high (18%). Some of the measured barriers count from H₂ dissolved in the oxide, which could move that first error by 0.1 eV (6%) either way. Those are all in Si, SiGe, SiC or SiO₂, and no other material's, passivant's or step's energy was checked. r²SCAN's anharmonic X–H stretches were on average 2.6% from 12 measured ones, some of them on free surfaces. That failed our check, as it did no better between like cases than predicting no change. Against 10 measured levels of dangling bonds at Si and SiC under SiO₂, HSE06 was 0.58 eV off on average (28% of the gap). That failed our check, as it did no better between like cases than predicting no change. On Si its +1/0 levels were on average 0.31 eV too low (28%), and its 0/−1 levels 0.13 eV too high (12%). On SiC those of a C adatom over a second-layer C, which may not be the measured centre, were 2.01 eV too high (62%). On the hollow site, which was tried afterwards, its +1/0 level was 0.43 eV too low (13%), and its 0/−1 level 0.92 eV too high (28%). Against 46 measured levels of main-group defects in bulk crystals, placed in the middle of such stacks' channels, HSE06 gave a value for 43, and was 0.13 eV off on average (7% of the gap). That missed our marks, but beat predicting no change between like cases. Against 24 measured levels of transition metals placed likewise, HSE06 was 0.18 eV off on average (13% of the gap). That passed our check. Against 9 measured levels in insulators, which are less surely assigned, HSE06 gave a value for 7, and was 0.54 eV off on average (8% of the insulator's calculated gap), mostly too low. That missed our marks, but beat predicting no change between like cases. Against 36 measured valence offsets at insulators, HSE06 was 0.73 eV off on average (36% of their size), mostly too low. That missed our marks, but beat predicting no change between like cases. HSE06's isotropic hyperfine couplings were a median of 22% from 9 measured ones. That missed our marks, but beat predicting no change between like cases. This stack's HSE06 barrier for holes from GaN into amorphous Al₂O₃, at its (0001) face, is 0.65 eV (60%) under the median of 5 laboratories' measurements, which span 1.4 eV. This stack's HSE06 barrier for holes from GaN into amorphous Al₂O₃, at its (000-1) face, is 0.56 eV (28%) under one laboratory's measurement. This stack's HSE06 barrier for electrons from GaN into amorphous Al₂O₃, at its (0001) face, is 0.40 eV (18%) under one laboratory's measurement. A 4×4 k-mesh moved r²SCAN's formation energies of seven defects by up to 0.03 eV (about 1%) in a stack on Si that is 12 Å wide, and a Si vacancy's by 0.18 eV (about 5%) in one of 11 Å. The search for forms had one round unless the method says two, and it can miss a lower one, above all in a glass. After one round, a harder search put some charge over 0.1 eV lower in r²SCAN in 18 of 70 random defects, by 0.55 eV on average (19% of those formation energies) and up to 1.3. After two, a third round did so in 8 of 50 others, by 0.47 eV on average (23% of those formation energies) and up to 1.0. A state with fewer than two unpaired electrons had our DFT code's light search for lower electronic states, and its standard one lowered none of 180 such states. In 139 defects, VASP's r²SCAN levels on the same structures differed by 0.02 eV on average (0.8% of the first layer's HSE06 gap). In 73 cases drawn at random, a wider search from another seed found a passivated form over 0.1 eV lower in r²SCAN for 21, by up to 3.44 eV (74% of its binding energy). In 69 cases, VASP's r²SCAN binding energy on the same structures differed by 0.03 eV on average (0.5%).", "notes": ["The lone interstitial: In HSE06's charge −1 it brings the new bonds Al173–O243, Al192–O263, Al248–F286 and Al252–F286.", "Bare: No vacancy was annealed. An ionic glass can close up around an ionised one, so charge +2 may reach lower forms, which would raise its levels. In two bulk cells of amorphous IGZO, anneals gained 0.5 to 0.9 eV, though much of that may have been the glass's own ageing.", "Bare: The defect may have further levels in its own layer's wider gap, since a charge whose orbital lies in the bands of GaN can't be kept on it here.", "With the passivant: No other charge was run, as no form had an orbital at the defect that could take one in that range. This cell can't show a shallow level.", "With the passivant: The defect may have further levels in its own layer's wider gap, since a charge whose orbital lies in the bands of GaN can't be kept on it here."], "conventions": "Edges, levels and orbitals count from each functional's own valence edge of GaN, where that layer comes nearest to the bare defect, though a lone interstitial inside that layer counts from the edge at its own place. A built-in field makes that edge vary with depth, which moves any energy that changes the charge. A binding energy is what it takes to remove the passivant, and a reaction energy is negative where passivation gives energy off. An energy at an edge or at mid-gap has the Fermi level there in GaN, and each defect in its lowest held charge. Atoms keep their numbers in the clean stack, added ones follow those, and z runs across the layers. Each near atom is at its periodic image nearest the defect, so a bond may cross the cell's edge. An IAO charge is an atom's charge in our DFT code's intrinsic atomic orbitals.", "band_edges_eV": {"HSE06": {"GaN": {"valence": 0.0, "conduction": 3.21}, "amorphous Al₂O₃": {"valence": -0.51, "conduction": 4.93}}, "HISS": {"GaN": {"valence": 0.0, "conduction": 4.06}, "amorphous Al₂O₃": {"valence": -0.75, "conduction": 5.76}}, "TASK": {"GaN": {"valence": 0.0, "conduction": 3.11}, "amorphous Al₂O₃": {"valence": -0.36, "conduction": 5.76}}, "r²SCAN": {"GaN": {"valence": 0.0, "conduction": 2.36}, "amorphous Al₂O₃": {"valence": -0.24, "conduction": 4.14}}, "G₀W₀ from HSE06, in the bulk crystal, on HSE06's scale, with no like correction to the defect's levels": {"known_error": "G₀W₀'s edges aren't shown to be better than the hybrids'. It has no vertex terms or vibrations, its gap of Si is 1.41 eV, or 26% over the 1.12 measured at room temperature, and a start from r²SCAN made seven crystals' gaps 6 to 15% narrower.", "GaN": {"valence": -0.8, "conduction": 3.11}}}, "binding_energy_eV": {"against 2 free F atoms": {"with both in charge 0": {"HSE06": 10.33, "HISS": 10.79, "r²SCAN": 10.95}, "at the valence edge": {"HSE06": 6.24, "HISS": 5.84, "r²SCAN": 8.03}, "at mid-gap": {"HSE06": 9.45, "HISS": 9.9, "r²SCAN": 10.4}, "at the conduction edge": {"HSE06": 10.33, "HISS": 10.79, "r²SCAN": 10.95}}, "against 2 separate atoms of interstitial F, as found at one place 5.2 Å into the amorphous Al₂O₃": {"at the valence edge, where HSE06 gives that the charge −1": {"HSE06": 2.02, "r²SCAN": 2.12}, "at mid-gap, where HSE06 gives that the charge −1": {"HSE06": 2.02, "r²SCAN": 2.12}, "at the conduction edge, where HSE06 gives that the charge −1": {"HSE06": -0.31, "r²SCAN": 0.31}}}, "reaction_energy_at_mid-gap_eV": {"exchanging atoms with F₂ molecules": {"HSE06": -7.89, "HISS": -8.6, "r²SCAN": -8.69}, "from 2 HF, giving off H₂": {"HSE06": -2.09, "HISS": -2.52, "r²SCAN": -3.05}}, "effect on the gap of GaN": {"bare, it has a deep level in the gap; with the passivant, it is neutral across the gap": ["HSE06", "HISS", "r²SCAN"]}, "lowest_held_charges_as_the_Fermi_level_rises_through_that_gap": {"bare": {"HSE06": ["+2", "0"], "HISS": ["+2", "0"], "TASK": ["+2", "0"], "r²SCAN": ["+2", "0"]}, "passivated": {"HSE06": ["0"], "HISS": ["0"], "r²SCAN": ["0"]}}, "charge_transition_levels_eV": {"bare": {"+2/+1, which are never the lowest together in HSE06": {"HSE06": 2.27, "HISS": 2.66, "TASK": 1.9, "r²SCAN": 1.62}, "+2/0": {"HSE06": 2.05, "HISS": 2.47, "TASK": 1.64, "r²SCAN": 1.46}, "+1/0, which are never the lowest together in HSE06": {"HSE06": 1.82, "HISS": 2.29, "TASK": 1.38, "r²SCAN": 1.3}}, "passivated": "No deep level was found."}, "agreement_of_the_functionals": {"spread_of_the_binding_energy_at_mid-gap": "0.95 eV, or 10% of HSE06's binding energy", "all_give_the_reaction_with_the_elements_one_sign": true, "all_give_one_effect_on_the_gap": true}, "bare_at_mid-gap_in_HSE06": [{"charge": "+2", "net_spin_moment_mu_B": 0, "atoms": [{"atom": "Al214", "bonds_angstrom": {"O206": 1.761, "O177": 1.767, "O156": 1.781, "O161": 1.812}, "bond_angles_degrees": [89.7, 100.7, 103.4, 114.2, 121.6, 126.7], "iao_charge": 1.32, "iao_charge_in_the_clean_stack": 1.34}, {"atom": "Ga142", "bonds_angstrom": {"N129": 1.866, "N128": 1.869, "N124": 1.869}, "bond_angles_degrees": [115.3, 118.7, 119.7], "iao_charge": 0.95, "iao_charge_in_the_clean_stack": 0.93}, {"atom": "Al200", "bonds_angstrom": {"O278": 1.693, "O162": 1.742, "O161": 1.798, "O232": 1.841}, "bond_angles_degrees": [96.0, 96.1, 107.9, 111.3, 121.5, 126.3], "iao_charge": 1.34, "iao_charge_in_the_clean_stack": 1.29}, {"atom": "O161", "bonds_angstrom": {"Al200": 1.798, "Al214": 1.812, "Ga146": 2.047}, "bond_angles_degrees": [108.8, 118.2, 132.6], "iao_charge": -0.85, "iao_charge_in_the_clean_stack": -0.83}, {"atom": "Al211", "bonds_angstrom": {"O165": 1.712, "O164": 1.752, "O267": 1.776, "O232": 1.863}, "bond_angles_degrees": [94.4, 100.1, 103.4, 103.9, 112.9, 135.5], "iao_charge": 1.31, "iao_charge_in_the_clean_stack": 1.3}, {"atom": "O177", "bonds_angstrom": {"Al214": 1.767, "Al255": 1.867, "Al174": 2.076}, "bond_angles_degrees": [91.6, 131.1, 131.7], "iao_charge": -0.88, "iao_charge_in_the_clean_stack": -0.92}, {"atom": "Al228", "bonds_angstrom": {"O171": 1.747, "O158": 1.82, "O155": 1.898, "O162": 1.909, "O212": 2.102}, "iao_charge": 1.32, "iao_charge_in_the_clean_stack": 1.34}, {"atom": "O278", "bonds_angstrom": {"Al200": 1.693, "Al218": 1.712}, "bond_angles_degrees": [136.8], "iao_charge": -0.92, "iao_charge_in_the_clean_stack": -0.91}], "distances_across_the_defect_angstrom": {"Al214–Al200": 2.94, "Al214–Ga142": 3.56, "Ga142–Al200": 3.98}, "new_bonds_angstrom": {"O155–Al228": 1.9, "O161–Al214": 1.81, "Al174–O177": 2.08, "O181–Al209": 2.25, "O212–Al228": 2.1, "O217–Al276": 1.88}, "broken_bonds_angstrom": {"O161–Al211": 3.23, "O177–Al200": 2.98, "Al228–O278": 2.44}, "largest_move_of_a_host_atom_angstrom": {"within 5 Å": 1.15, "beyond": 0.44}, "included_correction_for_periodic_images_eV": 0.43}], "passivated_in_HSE06": [{"charge": "0", "net_spin_moment_mu_B": 0, "atoms": [{"atom": "F286", "bonds_angstrom": {"Al214": 1.776}, "iao_charge": -0.5}, {"atom": "F287", "bonds_angstrom": {"Al200": 1.821, "Ga142": 1.914}, "bond_angles_degrees": [136.8], "iao_charge": -0.47}, {"atom": "Al214", "bonds_angstrom": {"F286": 1.776, "O177": 1.8, "O156": 1.875, "O238": 1.91, "O206": 1.924}, "iao_charge": 1.35, "iao_charge_in_the_clean_stack": 1.34}, {"atom": "Ga142", "bonds_angstrom": {"N128": 1.908, "F287": 1.914, "N124": 1.924, "N129": 1.929}, "bond_angles_degrees": [90.5, 107.1, 112.8, 112.9, 113.4, 118.1], "iao_charge": 0.99, "iao_charge_in_the_clean_stack": 0.93}, {"atom": "Al200", "bonds_angstrom": {"F287": 1.821, "O278": 1.861, "O161": 1.886, "O162": 1.892, "O232": 1.935, "O177": 1.958}, "iao_charge": 1.3, "iao_charge_in_the_clean_stack": 1.29}, {"atom": "O238", "bonds_angstrom": {"Al283": 1.791, "Al213": 1.837, "Al214": 1.91}, "bond_angles_degrees": [113.4, 113.7, 126.7], "iao_charge": -0.87, "iao_charge_in_the_clean_stack": -0.88}, {"atom": "Al279", "bonds_angstrom": {"O156": 1.766, "O155": 1.769, "O180": 1.794, "O160": 1.798}, "bond_angles_degrees": [93.0, 101.5, 109.0, 109.1, 116.3, 124.2], "iao_charge": 1.32, "iao_charge_in_the_clean_stack": 1.31}], "distances_across_the_defect_angstrom": {"Al214–Al200": 3.14, "Ga142–Al200": 3.47, "Al214–Ga142": 3.71}, "new_bonds_angstrom": {"Ga142–F287": 1.91, "Al200–F287": 1.82, "Al214–O238": 1.91, "Al214–F286": 1.78}, "broken_bonds_angstrom": {"O238–Al279": 2.62}, "largest_move_of_a_host_atom_angstrom": {"within 5 Å": 0.53, "beyond": 0.25}, "included_correction_for_periodic_images_eV": 0.0, "near_atoms_angstrom": {"F287": [0.22, 0.9, 0.07], "F286": [-0.48, -1.31, -0.21], "Ga142": [-0.14, 0.46, -1.76], "Al214": [0.37, -1.53, 1.34], "Al200": [1.69, 1.31, 1.07], "O177": [1.38, -0.29, 2.16], "O206": [-1.28, -0.89, 2.08], "N128": [1.19, -0.79, -2.31], "O156": [1.48, -2.53, 0.2], "N124": [-1.93, -0.07, -2.22], "O161": [2.94, 0.32, 0.06], "Ga141": [0.79, -2.54, -1.59], "Al276": [-2.82, -0.72, 1.19], "N129": [0.26, 2.27, -2.29], "O278": [0.64, 2.36, 2.19], "O162": [1.81, 2.94, 0.12], "O153": [-2.8, -2.06, 0.06], "Ga138": [-2.36, -1.89, -1.72], "Ga147": [2.05, 2.81, -1.7], "O238": [0.25, -3.18, 2.29], "O158": [-1.04, 3.79, 0.36], "N123": [-0.99, -3.13, -2.23], "O232": [3.31, 1.49, 2.11], "Al279": [2.27, -3.99, 0.82], "Al213": [-0.89, -4.58, 1.92], "Al283": [0.68, -3.05, 4.02], "O160": [3.89, -3.87, 0.05], "O155": [1.43, -5.41, 0.18], "O180": [2.95, -4.15, 2.47]}}], "higher_forms_with_the_passivant": {"charge 0": {"r²SCAN": [{"eV_higher": 0.04, "net_spin_moment_mu_B": 0, "new_bonds_angstrom": {"Ga141–F287": 2.17, "Ga142–F286": 1.93, "O155–Al213": 2.14, "Al200–F286": 1.84, "Al214–O238": 1.94, "Al214–F287": 1.79}}, {"eV_higher": 0.59, "net_spin_moment_mu_B": 0, "new_bonds_angstrom": {"Ga139–F287": 2.16, "Ga142–F286": 2.1, "Ga142–F287": 1.98, "O155–Al213": 2.12, "Al200–F286": 1.93, "Al214–O238": 1.97, "Al214–F286": 1.91}}, {"eV_higher": 0.91, "net_spin_moment_mu_B": 0, "new_bonds_angstrom": {"Ga142–F287": 2.02, "O155–Al228": 2.18, "Al214–O238": 1.86, "Al214–F286": 1.79, "Al276–F286": 2.15, "Al276–F287": 1.88}, "broken_bonds_angstrom": {"O234–Al276": 3.02, "O238–Al279": 2.64}}]}}, "run_times": ["r²SCAN relaxation in our DFT code, 36 runs (284 to 286 atoms): 83 to 524 s each on 16 vCPUs (AMD EPYC, Intel Xeon).", "search of the defect's forms with the learned potential PET-MAD, 6 runs (284 to 286 atoms): 391 to 635 s each on 16 vCPUs (AMD EPYC).", "r²SCAN single point with a search for lower states in our DFT code, 7 runs (284 to 286 atoms): 141 to 814 s each on 16 vCPUs (AMD EPYC, Intel Xeon, Intel Xeon 6975P-C).", "r²SCAN rough single points on the proposed forms in our DFT code, 13 runs (284 to 286 atoms): 62 to 484 s each on 16 vCPUs (AMD EPYC, Intel Xeon).", "relaxations with a learned potential, and not DFT, 10 runs (284 to 286 atoms): 8 to 20 s each on one shared H100.", "HSE06 relaxation in our DFT code, 6 runs (284 to 286 atoms): 342 to 1,987 s each on 16 vCPUs (AMD EPYC, Intel Xeon).", "HSE06 single point with a search for lower states in our DFT code, 2 runs (285 to 286 atoms): 611 to 765 s each on 32 vCPUs (AMD EPYC).", "HSE06 relaxation in our DFT code (284 atoms): 894 s on 32 vCPUs (Intel Xeon).", "HSE06 single point with a search for lower states in our DFT code, 3 runs (284 atoms): 35 to 58 s each on one H200.", "HISS single point with a search for lower states in our DFT code, 3 runs (284 atoms): 52 to 85 s each on one H200.", "HISS single point with a search for lower states in our DFT code (285 atoms): 607 s on 32 vCPUs (AMD EPYC).", "TASK single point with a search for lower states in our DFT code, 4 runs (284 to 285 atoms): 130 to 460 s each on 16 vCPUs (AMD EPYC, Intel Xeon).", "HISS single point with a search for lower states in our DFT code (286 atoms): 55 s on one H100.", "r²SCAN relaxation in our DFT code (285 atoms): 15 s on one H100.", "HSE06 single point with a search for lower states in our DFT code (286 atoms): 40 s on one H100."]}